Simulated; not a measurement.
{"title": "GaCl(g) → GaCl*, on AlAs(110)", "sort": "adsorption of a growth species", "process": "epitaxy on AlAs from the vapour, or its doping, pretreatment or contamination", "equation": "GaCl(g) → GaCl*", "surface": "AlAs(110): unreconstructed, and the face of cleavage rather than the usual one of growth. It is clean. In the equation, * marks a group on the surface.", "molecules": ["gallium monochloride"], "series": [{"series": "adsorption of a growth species, as the reaction changes (crystal: AlAs; face: (110); cover: none)", "what_changes": "the reaction", "here": "GaCl(g) → GaCl*"}, {"series": "adsorption of a growth species, as the crystal changes (reaction: GaCl(g) → GaCl*; face: (110); cover: none)", "what_changes": "the crystal", "here": "AlAs"}, {"series": "adsorption of a growth species, as the face changes (reaction: GaCl(g) → GaCl*; crystal: AlAs; cover: none)", "what_changes": "the face", "here": "(110)"}], "method": {"slab": "The slab has 5 atomic layers, and was built at the bulk's r²SCAN+rVV10 lattice constants. Its lowest layer is held, as is the underside's ending of H. The top's reconstruction and cover were chosen, and weren't tested against others. For this record DFT relaxed all but the 24 held atoms of the slab's 72 (Al₃₀As₃₀H₁₂), in a periodic cell of 12.02 by 11.33 Å at 90° (1.36 nm²) that is 25 Å high. Any DFT that went into making the slab beforehand, as for its lattice constants, was done in our DFT code, another plane-wave PAW code.", "dft": "Plane-wave PAW DFT in VASP 6.6.1, with a cutoff of 500 eV, a 2×2 mesh of k-points shifted from Γ by 0.5 and 0.5 of a step, Gaussian smearing of 0.02 eV and a dipole correction. Each gas is one molecule in a box, at the same cutoff. The PAW datasets are VASP's Al, As_d, Cl_h, Ga_d and H_GW, whose projectors are applied in real space on slabs. Structures were converged on r²SCAN+rVV10's own forces, to 0.03 eV/Å unless a doubt says otherwise, by our optimiser, in which a learned potential only chooses the next point. Each energy is then a single point from a fresh start, with its total moment held at a whole number. Where a closed shell on a slab had orbitals that polarise easily, or a narrow gap, a start with opposed moments was tried too, and a triplet if that won, if the gap was narrow or, in r²SCAN+rVV10, if one atom had filled and empty levels close together. A molecule with a small gap was tried at other total moments. Other methods began from r²SCAN+rVV10's moments, and on a slab kept an open shell's total. The lowest state is given, and that search can miss a lower one. The values in HSE06-D3(BJ), rev-vdW-DF2 and RPBE are such single points on r²SCAN+rVV10's structures, and not those methods' own minima or saddles. RPBE has no dispersion term, so can put a state that dispersion binds, as it does a large adsorbed molecule, far too high. The values on a finer k-mesh are single points on the same structures. Short launches in RPBE start each run, seed its spins, and print the charges of r²SCAN+rVV10's orbitals, which they then hold still. Their energies and forces, of which VASP can warn, aren't used.", "search": "Where a state's sites or forms were searched, that was done with the potential PET-MAD (PET-MAD-S 1.6, learned from r²SCAN without spin), with D3(BJ) added. DFT relaxed the lowest few, and its lowest is given, passing over any that were seen to have split or swapped atoms. A lower form may exist."}, "known_errors": ["This sort of step hasn't been checked against measurements. Where 17 of our saddles' energies from the gas were set against experiments, mostly for small molecules on silicon and metals, r²SCAN+rVV10 was off by 0.38 eV on average (70% of their mean size), and too low in 16. On the same structures the error was 0.30 eV (55%) in rev-vdW-DF2, 0.28 eV (51%) in RPBE. These checks, and any counts of repeated searches, are from calculations in our DFT code, another code. On our DFT code's structures for 81 cases, VASP's barriers and energies differed from that code's by a mean 0.016 eV in r²SCAN+rVV10 (1.4% of their mean size), by 0.009 eV or less in HSE06-D3(BJ) and RPBE (under 1%), and by 0.031 eV in rev-vdW-DF2 (3%). In the 38 quickest of 64 cases that were repeated whole, r²SCAN+rVV10's values differed by a median 0.013 eV (1%). But three of those searches ended with another path or site, and had values up to fourfold, or 1.5 eV, apart.", "In our DFT code, a finer k-mesh moved barriers and reaction energies by under 0.01 eV on average (under 1%), and by 0.17 eV at most.", "Energies are electronic ones, extrapolated to no smearing, with no zero-point, thermal or entropy terms and no spin–orbit coupling. They hold for this slab and coverage, and the slab's size wasn't varied for this case."], "values": [{"quantity": "adsorption energy", "definition": "The energy with the molecule in the lowest place that was found, less that of the surface and the molecule apart, so it's negative where it binds. No path from the gas was calculated.", "eV": {"r²SCAN+rVV10": -1.81, "HSE06-D3(BJ)": -1.9, "rev-vdW-DF2": -1.55, "RPBE": -0.84, "r²SCAN+rVV10 on a finer k-mesh": -1.81}, "agreement": "The slab's 3 methods with dispersion agree on the sign, and span 0.35 eV, or 19% of r²SCAN+rVV10's value. RPBE, without dispersion, has the same sign as r²SCAN+rVV10."}], "notes": ["HSE06-D3(BJ)'s exact exchange is on VASP's coarser grid (PRECFOCK = Fast). "], "states": {"about": "All of these are r²SCAN+rVV10's, unless a key names another method. An atom's number is its place in the cell, and a bonded neighbour is any atom within about 1.3 times the sum of the covalent radii, which at a saddle can be a mere contact. A slab's gap and edges are those of the whole thin slab at its k-points, surface states and underside included, so they aren't the material's own. Those points omit Γ, so they can overstate even the slab's gap, and serve only to compare states. Where a molecule has no bound empty level, its LUMO is a state of its box. The dipole is the whole cell's, and is positive where its positive end is on top. Bader's charges are from VASP's smooth valence density, in basins that critic2 found, and in tests lay up to 0.23 e from those of our DFT code (about 6% of Si's, and 10% of H's). ", "each": [{"state": "the surface", "formula": "Al₃₀As₃₀H₁₂", "forms_relaxed_by_dft": 1, "gap_eV": {"r²SCAN+rVV10": 1.85, "HSE06-D3(BJ)": 2.2}, "band_edges_from_the_vacuum_eV": {"r²SCAN+rVV10": {"highest_filled": -5.81, "lowest_empty": -3.96}, "HSE06-D3(BJ)": {"highest_filled": -6.0, "lowest_empty": -3.8}}, "dipole_e_Å": 0.06}, {"state": "GaCl in the gas", "formula": "GaCl", "bonded_neighbours_Å": {"Ga1": "Cl2 2.21", "Cl2": "Ga1 2.21"}, "bader_charges_e": {"Ga1": 0.64, "Cl2": -0.64}, "homo_lumo_gap_eV": {"r²SCAN+rVV10": 4.63, "HSE06-D3(BJ)": 5.14}}, {"state": "GaCl on the surface", "formula": "Al₃₀GaAs₃₀H₁₂Cl", "forms_relaxed_by_dft": 2, "bonded_neighbours_Å": {"Ga73": "Cl74 2.53, As5 2.63, Al2 2.76", "Cl74": "Al3 2.27, Ga73 2.53"}, "bader_charges_e": {"Ga73": 0.43, "Cl74": -0.77}, "gap_eV": {"r²SCAN+rVV10": 1.83, "HSE06-D3(BJ)": 2.19}, "band_edges_from_the_vacuum_eV": {"r²SCAN+rVV10": {"highest_filled": -5.65, "lowest_empty": -3.82}, "HSE06-D3(BJ)": {"highest_filled": -5.83, "lowest_empty": -3.64}}, "dipole_e_Å": 0.14, "positions_Å": "Al2 4.06 -0.36 15.04; Al3 7.99 -0.26 15.20; As5 5.96 4.07 15.34; Ga73 5.30 1.74 16.35; Cl74 7.70 1.18 16.93"}]}, "run_times": ["relaxations with the learned potential PET-MAD and D3(BJ) (74 atoms): 73 s on 8 vCPUs (Intel Xeon).", "r²SCAN+rVV10 relaxation in VASP, with the learned potential PET-MAD choosing the steps, 3 runs (72 to 74 atoms): 844 to 1,469 s each on 32 vCPUs (AMD EPYC).", "r²SCAN+rVV10 single point in VASP, after a rough start in RPBE, 5 runs (72 to 74 atoms): 535 to 2,661 s each on 32 vCPUs (AMD EPYC, Intel Xeon).", "rev-vdW-DF2 single point in VASP, after a rough start in RPBE, 2 runs (72 to 74 atoms): 638 to 764 s each on 32 vCPUs (AMD EPYC).", "RPBE single point in VASP, after a rough start in RPBE, 2 runs (72 to 74 atoms): 590 to 656 s each on 32 vCPUs (AMD EPYC).", "HSE06-D3(BJ) single point in VASP, after a rough start in RPBE, 2 runs (72 to 74 atoms): 2,394 to 2,964 s each on 32 vCPUs (AMD EPYC, Intel Xeon).", "a run of VASP that needed more memory, 2 runs (72 to 74 atoms): 1,186 to 1,339 s each on 32 vCPUs (AMD EPYC, Intel Xeon).", "r²SCAN+rVV10 relaxation of a molecule in VASP, with the learned potential PET-MAD choosing the steps (2 atoms): 158 s on 8 vCPUs (AMD EPYC).", "r²SCAN+rVV10 single point of a molecule in VASP, after a rough start in RPBE, 2 runs (2 atoms): 77 to 181 s each on 8 vCPUs (AMD EPYC, Intel Xeon).", "rev-vdW-DF2 single point of a molecule in VASP, after a rough start in RPBE (2 atoms): 80 s on 8 vCPUs (AMD EPYC).", "RPBE single point of a molecule in VASP, after a rough start in RPBE (2 atoms): 27 s on 8 vCPUs (AMD EPYC).", "HSE06-D3(BJ) single point of a molecule in VASP, after a rough start in RPBE (2 atoms): 45 s on 8 vCPUs (AMD EPYC)."]}